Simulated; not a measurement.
{"formula": "KCoNp2S4", "space_group": "Cmcm", "property": "electric field gradients and quadrupole couplings", "method": {"name": "r²SCAN", "program": "dft", "known_error": "In our tests on 74 crystals, none a known magnet or with a U, 83 quadrupole couplings lay typically 10% from the measured ones, but small ones can be far off, and in four salts with nearly degenerate d orbitals Fe's Mössbauer splittings were mostly 1.6 to 3 times too large."}, "notes": ["The gradients are for atoms at rest. Vzz is the tensor's principal value of largest size. A coupling is the size of eQVzz/h, for the isotope's tabulated quadrupole moment Q (Stone, IAEA, INDC(NDS)-0833, 2021). A site's number counts its element's sites in the structure's order.", "Spin–orbit coupling is left out, which can move the gradients at and beside Np. In our tests it moved some heavy elements' by next to nothing, and Bi's in Bi₂Se₃ by over half.", "The gradients are those of the magnetic state, whose order, uneven filling of the orbitals or slight distortion can give a site a gradient or an asymmetry that the structure's symmetry forbids. Where it makes a site's atoms differ, the largest is given. An NQR line leaves out the hyperfine field of that order, which would split it.", "The remaining notes are on the crystal's structure and ground state.", "A partly filled 5f shell has several states in r²SCAN, and a calculation can end in one that is up to 0.1 eV per atom above the lowest, with another gap and another ranking of the magnetic orders.", "The ground state's moments on neptunium are the spins alone, without the orbital moments that spin–orbit coupling brings. The real moments on neptunium, and their order, may be quite different, or they may vanish.", "r²SCAN puts the filled 5f levels of neptunium too high and the empty ones too low, so the real gap may be much wider than r²SCAN's.", "The ground state's band edges weren't searched for again with spin–orbit coupling, so its gap with that may be too wide. The ground state's two gaps alone don't show whether spin–orbit coupling has inverted the bands.", "With spin–orbit coupling a gap in r²SCAN is usually too narrow, unless the bands are inverted, so it needn't be nearer the real one than the gap without.", "r²SCAN can choose the wrong magnetic order, or give one to a crystal that really has none.", "r²SCAN puts the magnetic metals Cr, Fe and Co too low in energy beside many of their compounds, so this crystal's energy above the hull may be too high."], "caution": "Some of these results are doubtful; see the notes after them.", "values": {"sites": {"K": {"Vzz_1e21_V_per_m2": -0.66, "asymmetry": 0.59, "isotope": "39K", "quadrupole_coupling_size_MHz": 0.958, "highest_NQR_line_MHz": 0.506}, "Co": {"Vzz_1e21_V_per_m2": 3.7, "asymmetry": 0.03, "Vzz_axis": "along a", "isotope": "59Co", "quadrupole_coupling_size_MHz": 37.6, "highest_NQR_line_MHz": 8.05}, "Np": {"Vzz_1e21_V_per_m2": null}, "S1": {"Vzz_1e21_V_per_m2": 0.69, "asymmetry": 0.69, "isotope": "33S", "quadrupole_coupling_size_MHz": 1.16, "highest_NQR_line_MHz": 0.625}, "S2": {"Vzz_1e21_V_per_m2": 5.15, "asymmetry": 0.88, "isotope": "33S", "quadrupole_coupling_size_MHz": 8.64, "highest_NQR_line_MHz": 4.84}, "S3": {"Vzz_1e21_V_per_m2": 3.1, "asymmetry": 0.47, "isotope": "33S", "quadrupole_coupling_size_MHz": 5.2, "highest_NQR_line_MHz": 2.69}}}, "structure": {"cell": {"a": 4.007, "b": 13.851, "c": 13.906}, "sites": [["K", "4c", 0, 0.0992, 0.25], ["Co", "4c", 0, 0.826, 0.25], ["Np", "8f", 0, 0.3655, 0.0621], ["S", "4a", 0, 0, 0], ["S", "4c", 0, 0.4241, 0.25], ["S", "8f", 0, 0.2645, 0.6141]], "relaxed_in": "r²SCAN", "starting_structure": "a calculated one from the Alexandria database"}, "ground_state": {"method": "r²SCAN", "program": "dft", "energy_above_hull_meV_per_atom": 41, "magnetic_order": "antiferromagnetic"}, "notes_on_the_results": {"notes": ["In 10²¹ V/m², Vzz comes out as −3.92 (asymmetry 0.31) at Np. That isn't given as a value, since the f shell may be partly filled, and this calculation can't be relied on for which of its orbitals are filled.", "By Löwdin's projections, Co's d orbitals hold 7.74 electrons, and dxy + dx²−y² − (dxz + dyz)/2 − dz² is +0.09, with z along the axis of Vzz. These counts move charge from anions to cations, so they compare only between sites with like neighbours, and to about 0.03 electron. A positive imbalance makes Vzz more positive, but uneven p orbitals, which aren't counted, often outweigh it.", "Where the asymmetry is near 1, Vzz's sign and axis say little.", "The remaining notes are on the crystal's structure and ground state.", "In its magnetic order, a distortion shifts atoms by up to 0.02 Å, which is averaged out in the structure that is given."]}, "run_times": {"this_property": ["r²SCAN single point with electric field gradients, with its SCF unconverged (32 atoms, 120 k-points, spin-polarised): 5.5 min on 16 vCPUs (AMD EPYC).", "r²SCAN single point with electric field gradients (32 atoms, 120 k-points, spin-polarised): 6.9 min on 32 vCPUs (AMD EPYC).", "r²SCAN single point, with its SCF unconverged (32 atoms, 120 k-points, spin-polarised): 12 min on 16 vCPUs (Intel Xeon).", "r²SCAN single point (32 atoms, 120 k-points, spin-polarised): 32 min on 32 vCPUs (AMD EPYC).", "Together these used 25 vCPU-hours."]}}